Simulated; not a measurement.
{"formula": "Gd3AlCrS7", "space_group": "P1", "property": "phonon spectrum", "method": {"name": "harmonic phonons by finite displacements in r²SCAN", "program": "The DFT code for the forces and phonopy 4.13 for the interpolation, with our own scripts for the force constants and sums", "known_error": "In our tests of r²SCAN on magnetic insulators, mostly with a U, the highest optical frequency at Γ, without any longitudinal shift, was typically 1% from the measured one and at worst 35% (17 crystals), and the entropy, which lacks the spins' part, up to 22% too low (4)."}, "notes": ["The force constants are from frozen waves at 8 distinct wavevectors, on a superlattice that is at least 12 Å across.", "The LO–TO splitting is from Born charges and ε∞ found by perturbation theory with PBEsol+U, on the crystal as relaxed in PBEsol+U, with a U of 2.8 eV on Cr, so the longitudinal modes and the highest frequency are less sure than the rest.", "The optical frequencies at Γ are without the shift of the longitudinal modes.", "The sums over the modes are given whether or not the crystal survives to each temperature, and leave out anharmonicity, thermal expansion and the spins' part.", "The forces are those of its calculated ferrimagnetic order at 0 K.", "An instability between the calculated wavevectors could be missed, as could a weak one to a uniform strain.", "The Debye temperature is that of a Debye spectrum with the same mean frequency, and can lie far from the usual one, which rests on the sound waves.", "The dispersion's lines are in the reciprocal axes of the conventional cell, and run from Γ up to the wave that doubles the primitive cell. A point with * is interpolated, which is least sure for the lowest branches, and can make a real mode imaginary. At ζ = 0 the longitudinal modes have their shift for that direction.", "Wavevectors q are in the reciprocal axes of the conventional cell.", "The remaining notes are on the crystal's structure and ground state.", "r²SCAN can choose the wrong magnetic order, or give one to a crystal that really has none.", "r²SCAN puts the magnetic metals Cr, Fe and Co too low in energy beside many of their compounds, so this crystal's energy above the hull may be too high."], "caution": "The crystal's structure or ground state is in some doubt; see the notes after the results.", "structure": {"cell": {"a": 6.152, "b": 9.715, "c": 9.724, "alpha": 119.65, "beta": 90.39, "gamma": 90.67}, "sites": [["Gd", "1a", 0, 0, 0], ["Gd", "1a", 0.0016, 0.3937, 0.9198], ["Gd", "1a", 0.0043, 0.467, 0.3915], ["Gd", "1a", 0.4991, 0.8487, 0.6201], ["Gd", "1a", 0.5025, 0.7726, 0.1497], ["Gd", "1a", 0.5049, 0.2437, 0.5439], ["Al", "1a", 0.4249, 0.2885, 0.1029], ["Al", "1a", 0.9251, 0.9563, 0.4381], ["Cr", "1a", 0.3257, 0.6232, 0.7759], ["Cr", "1a", 0.8252, 0.6262, 0.774], ["S", "1a", 0.06, 0.7206, 0.012], ["S", "1a", 0.0844, 0.7536, 0.6733], ["S", "1a", 0.102, 0.3841, 0.6348], ["S", "1a", 0.2696, 0.1433, 0.8634], ["S", "1a", 0.2734, 0.1956, 0.2507], ["S", "1a", 0.2749, 0.5281, 0.197], ["S", "1a", 0.2873, 0.9531, 0.4358], ["S", "1a", 0.5611, 0.8621, 0.9115], ["S", "1a", 0.5828, 0.4864, 0.8681], ["S", "1a", 0.602, 0.5213, 0.5353], ["S", "1a", 0.7698, 0.7171, 0.3478], ["S", "1a", 0.7734, 0.0522, 0.2929], ["S", "1a", 0.7751, 0.1006, 0.6777], ["S", "1a", 0.7872, 0.2871, 0.1024]], "relaxed_in": "r²SCAN", "starting_structure": "a calculated one from the Open Quantum Materials Database"}, "values": {"has_imaginary_modes": false, "highest_frequency_cm-1": 491, "optical_frequencies_at_gamma_cm-1": [49, 68, 69, 72, 73, 76, 79, 82, 88, 90, 92, 98, 99, 101, 113, 127, 130, 141, 141, 142, 145, 149, 150, 156, 158, 162, 168, 172, 179, 194, 196, 198, 203, 204, 211, 213, 215, 219, 220, 228, 233, 235, 236, 238, 241, 244, 247, 255, 257, 262, 266, 271, 272, 274, 279, 280, 286, 293, 298, 304, 306, 360, 363, 433, 435, 451, 453, 476, 480], "highest_longitudinal_frequency_at_gamma_cm-1": 489, "frequencies_at_zone_boundary_cm-1": {"q = (0, 1/2, 1/2)": [42, 45, 47, 51, 66, 66, 70, 73, 75, 78, 84, 86, 87, 92, 92, 97, 105, 108, 121, 128, 134, 136, 144, 146, 152, 154, 159, 163, 166, 174, 176, 182, 192, 193, 198, 200, 205, 209, 213, 219, 220, 224, 229, 232, 235, 237, 239, 240, 246, 251, 254, 256, 266, 270, 272, 276, 280, 282, 290, 295, 296, 300, 303, 306, 361, 361, 433, 447, 449, 458, 477, 479], "q = (0, 1/2, 0)": [42, 43, 50, 50, 63, 67, 72, 73, 76, 78, 84, 84, 90, 92, 94, 97, 102, 107, 115, 129, 140, 143, 143, 147, 150, 153, 159, 162, 167, 172, 176, 181, 190, 194, 195, 200, 206, 212, 214, 218, 221, 225, 230, 232, 234, 236, 238, 241, 246, 251, 255, 258, 267, 269, 272, 276, 278, 282, 290, 294, 298, 299, 303, 305, 361, 361, 434, 445, 450, 457, 477, 479], "q = (0, 0, 1/2)": [42, 45, 47, 50, 63, 68, 71, 73, 76, 78, 84, 87, 90, 91, 94, 96, 100, 107, 114, 129, 138, 143, 144, 148, 150, 152, 158, 161, 165, 171, 177, 180, 191, 194, 199, 202, 203, 207, 213, 218, 224, 224, 230, 231, 235, 237, 241, 242, 248, 250, 252, 257, 266, 269, 272, 278, 280, 283, 286, 294, 296, 298, 304, 307, 361, 361, 436, 443, 453, 456, 477, 479], "q = (1/2, 1/2, 0)": [49, 54, 57, 59, 63, 67, 67, 68, 74, 76, 85, 86, 90, 94, 99, 103, 107, 111, 122, 129, 137, 138, 142, 144, 149, 150, 152, 153, 169, 179, 181, 184, 190, 196, 197, 202, 204, 207, 209, 214, 220, 223, 227, 230, 234, 236, 238, 242, 250, 252, 256, 257, 261, 263, 271, 278, 279, 284, 286, 290, 294, 298, 302, 303, 367, 368, 437, 439, 447, 450, 488, 489], "q = (1/2, 0, 0)": [50, 53, 55, 57, 59, 62, 64, 64, 70, 71, 90, 91, 94, 97, 102, 104, 114, 114, 120, 127, 134, 136, 140, 142, 148, 149, 154, 155, 168, 175, 181, 182, 188, 194, 201, 203, 205, 207, 209, 214, 223, 225, 229, 230, 233, 234, 238, 242, 249, 251, 257, 260, 263, 266, 271, 275, 279, 280, 284, 289, 293, 298, 304, 305, 367, 367, 436, 439, 447, 449, 490, 490], "q = (1/2, 1/2, 1/2)": [53, 54, 60, 62, 64, 64, 68, 70, 76, 78, 82, 85, 88, 92, 98, 100, 109, 111, 125, 129, 135, 136, 141, 144, 151, 151, 152, 153, 171, 180, 183, 185, 189, 196, 198, 201, 203, 206, 211, 215, 220, 223, 224, 229, 235, 236, 240, 244, 249, 251, 253, 257, 261, 265, 270, 277, 281, 283, 285, 290, 295, 298, 301, 304, 367, 368, 437, 439, 448, 450, 488, 488], "q = (1/2, 0, 1/2)": [53, 53, 57, 60, 63, 66, 68, 70, 73, 77, 81, 84, 92, 95, 100, 103, 106, 111, 123, 127, 137, 138, 141, 146, 148, 150, 153, 154, 168, 177, 182, 186, 188, 195, 197, 202, 204, 206, 210, 217, 221, 224, 226, 226, 234, 237, 240, 244, 246, 248, 256, 259, 260, 267, 272, 278, 279, 281, 284, 292, 294, 298, 301, 303, 367, 368, 438, 439, 448, 449, 488, 488]}, "dispersion_cm-1": {"(ζ, 0, 0)": {"ζ = 0": [0, 0, 0, 49, 69, 69, 72, 74, 76, 79, 82, 88, 90, 92, 98, 100, 105, 113, 127, 132, 141, 142, 143, 145, 149, 150, 156, 158, 167, 172, 177, 183, 194, 198, 201, 203, 205, 211, 214, 216, 219, 223, 228, 233, 236, 237, 238, 242, 245, 247, 256, 259, 265, 269, 271, 273, 275, 279, 280, 293, 298, 299, 306, 307, 361, 363, 433, 435, 451, 453, 480, 489], "ζ = 1/4*": [33, 36, 54, 59, 61, 63, 66, 68, 70, 77, 79, 88, 91, 95, 100, 101, 113, 118, 123, 130, 138, 140, 142, 144, 146, 149, 154, 157, 166, 174, 179, 183, 193, 197, 200, 202, 206, 211, 212, 215, 219, 224, 229, 230, 233, 237, 238, 243, 247, 249, 257, 259, 262, 266, 270, 273, 277, 280, 285, 292, 297, 299, 304, 306, 365, 365, 435, 437, 449, 451, 484, 490], "ζ = 1/2": [50, 53, 55, 57, 59, 62, 64, 64, 70, 71, 90, 91, 94, 97, 102, 104, 114, 114, 120, 127, 134, 136, 140, 142, 148, 149, 154, 155, 168, 175, 181, 182, 188, 194, 201, 203, 205, 207, 209, 214, 223, 225, 229, 230, 233, 234, 238, 242, 249, 251, 257, 260, 263, 266, 271, 275, 279, 280, 284, 289, 293, 298, 304, 305, 367, 367, 436, 439, 447, 449, 490, 490]}, "(0, ζ, 0)": {"ζ = 0": [0, 0, 0, 49, 69, 69, 72, 73, 76, 79, 82, 88, 90, 92, 98, 99, 102, 114, 127, 131, 141, 142, 144, 149, 150, 155, 157, 162, 162, 168, 172, 180, 195, 196, 198, 203, 204, 211, 214, 216, 219, 225, 229, 234, 236, 237, 238, 241, 245, 250, 257, 262, 266, 270, 272, 274, 279, 280, 286, 290, 293, 298, 304, 307, 360, 363, 434, 444, 451, 455, 476, 480], "ζ = 1/4*": [26, 27, 42, 52, 65, 67, 71, 73, 75, 78, 82, 88, 89, 92, 95, 98, 102, 113, 122, 131, 138, 142, 145, 149, 151, 152, 158, 162, 166, 170, 173, 181, 191, 195, 198, 200, 205, 211, 213, 218, 221, 226, 229, 234, 236, 237, 239, 239, 245, 250, 256, 260, 266, 270, 271, 275, 278, 284, 286, 293, 295, 298, 304, 306, 360, 362, 434, 445, 450, 456, 476, 480], "ζ = 1/2": [42, 43, 50, 50, 63, 67, 72, 73, 76, 78, 84, 84, 90, 92, 94, 97, 102, 107, 115, 129, 140, 143, 143, 147, 150, 153, 159, 162, 167, 172, 176, 181, 190, 194, 195, 200, 206, 212, 214, 218, 221, 225, 230, 232, 234, 236, 238, 241, 246, 251, 255, 258, 267, 269, 272, 276, 278, 282, 290, 294, 298, 299, 303, 305, 361, 361, 434, 445, 450, 457, 477, 479]}, "(0, 0, ζ)": {"ζ = 0": [0, 0, 0, 49, 69, 69, 72, 73, 76, 79, 82, 88, 90, 92, 98, 99, 102, 113, 127, 131, 141, 142, 145, 149, 150, 154, 156, 162, 164, 169, 174, 180, 194, 196, 198, 203, 204, 211, 213, 216, 219, 225, 228, 234, 235, 237, 238, 243, 245, 250, 257, 262, 266, 269, 272, 274, 279, 280, 285, 291, 293, 298, 305, 306, 360, 363, 435, 443, 452, 454, 476, 480], "ζ = 1/4*": [26, 27, 41, 52, 65, 67, 70, 72, 75, 78, 82, 88, 89, 92, 95, 98, 101, 113, 122, 129, 139, 143, 146, 148, 151, 152, 157, 162, 164, 171, 173, 181, 192, 196, 198, 202, 205, 209, 213, 216, 222, 225, 230, 233, 235, 237, 240, 242, 247, 249, 255, 259, 266, 269, 272, 275, 280, 282, 284, 293, 295, 297, 305, 307, 360, 362, 435, 443, 453, 455, 476, 480], "ζ = 1/2": [42, 45, 47, 50, 63, 68, 71, 73, 76, 78, 84, 87, 90, 91, 94, 96, 100, 107, 114, 129, 138, 143, 144, 148, 150, 152, 158, 161, 165, 171, 177, 180, 191, 194, 199, 202, 203, 207, 213, 218, 224, 224, 230, 231, 235, 237, 241, 242, 248, 250, 252, 257, 266, 269, 272, 278, 280, 283, 286, 294, 296, 298, 304, 307, 361, 361, 436, 443, 453, 456, 477, 479]}}, "density_of_states": {"bin_width_cm-1": 25, "percent_of_modes": [0, 2, 10, 9, 5, 8, 7, 8, 9, 10, 8, 9, 3, 0, 3, 0, 0, 4, 1, 3]}, "mean_frequency_cm-1": 207, "mean_frequency_by_element_cm-1": {"Gd": 98, "Al": 340, "Cr": 178, "S": 239}, "debye_temperature_of_the_mean_frequency_K": 397, "widest_gap_cm-1": 65, "branch_groups": [{"branches": 64, "range_cm-1": [0, 308], "kinetic_energy_percent": {"S": 59, "Gd": 28}}, {"branches": 2, "range_cm-1": [360, 368], "kinetic_energy_percent": {"S": 99}}, {"branches": 4, "range_cm-1": [433, 458], "kinetic_energy_percent": {"Al": 57, "S": 43}}, {"branches": 2, "range_cm-1": [476, 491], "kinetic_energy_percent": {"Al": 62, "S": 38}}], "zero_point_energy_meV_per_atom": 38.5, "vibrational_free_energy_meV_per_atom": {"50 K": 38, "100 K": 35, "200 K": 18, "298 K": -9, "600 K": -132, "1000 K": -354}, "vibrational_entropy_J_per_K_mol_atoms": {"50 K": 3.2, "100 K": 9.8, "200 K": 21.7, "298 K": 30.3, "600 K": 46.8, "1000 K": 59.3}, "isochoric_heat_capacity_J_per_K_mol_atoms": {"50 K": 6.0, "100 K": 13.5, "200 K": 20.3, "298 K": 22.6, "600 K": 24.3, "1000 K": 24.7}, "isochoric_specific_heat_at_298_K_J_per_g_K": 0.35, "mean_on_site_force_constant_N_per_m": {"Gd": 114, "Al": 218, "Cr": 113, "S": 121}, "rms_displacement_along_one_axis_at_298_K_Å": {"Gd": 0.093, "Al": 0.089, "Cr": 0.092, "S": 0.092}, "rms_displacement_along_one_axis_at_0_K_Å": {"Gd": 0.037, "Al": 0.05, "Cr": 0.047, "S": 0.051}, "rms_displacement_by_axis_at_298_K_Å": {"Gd": {"a": 0.096, "b": 0.091, "c": 0.09}, "Al": {"a": 0.078, "b": 0.093, "c": 0.093}, "Cr": {"a": 0.092, "b": 0.091, "c": 0.093}, "S": {"a": 0.094, "b": 0.091, "c": 0.091}}}, "ground_state": {"method": "r²SCAN", "program": "dft", "energy_above_hull_meV_per_atom": 4, "magnetic_order": "ferrimagnetic", "kind_of_order_is_decided_in_this_method": false}, "notes_on_the_results": {"notes": ["The zone's boundary is listed only where a wave doubles the cell. The softest mode there has 78% of its kinetic energy on Gd and 19% on S. Gd moves furthest.", "The remaining notes are on the crystal's structure and ground state.", "The crystal's relaxation began in space group P6_3 with 24 atoms in the primitive cell, and didn't keep that symmetry.", "The magnetic order is undecided, since the runs disagree on how the lowest states rank.", "Against the structure on which the magnetic orders were first compared, the lowest one's relaxation strains the crystal by up to 1.2% and shifts atoms by up to 0.14 Å.", "Without a U, the gap in r²SCAN of a compound with moments on an open d shell can be several times too narrow."]}, "run_times": {"this_property": ["r²SCAN single point, 649 runs (spin-polarised): from 1.9 min (24 atoms, 192 k-points) to 12 min (48 atoms, 96 k-points) on 16 vCPUs, summing to 57 h.", "PBEsol+U single point, 4 runs (24 atoms, spin-polarised): from 19 s (24 k-points) to 70 s (96 k-points) on 16 vCPUs (AMD EPYC), summing to 2.9 min.", "PBEsol+U single point, 2 runs (24 atoms, 12 k-points, spin-polarised, light settings): 25 to 26 s each on 4 vCPUs (AMD EPYC).", "PBEsol+U search for the lowest filling of the orbitals, 2 runs (24 atoms, 8 k-points, spin-polarised, light settings): 44 s to 2.2 min each on 4 vCPUs (AMD EPYC).", "PBEsol+U relaxation (24 atoms, 45 k-points, spin-polarised, 7 steps): 1.9 min on 16 vCPUs (AMD EPYC).", "PBEsol+U single point with band energies, 3 runs (24 atoms, 96 k-points, spin-polarised): from 74 s (bands at 30 k-points) to 2.2 min (bands at 187 k-points) on 16 vCPUs (AMD EPYC), summing to 5.0 min.", "PBEsol+U DFPT permittivity and Born charges with their ground state (24 atoms, 96 k-points, further k-points of its own for the field's response, spin-polarised): 7.7 min on 16 vCPUs (AMD EPYC).", "phonopy, phonon spectrum and thermal properties from given force constants (24 atoms): 8 s on 4 vCPUs (AMD EPYC).", "phonopy, phonon density of states from given force constants (24 atoms): 4 s on 4 vCPUs (AMD EPYC).", "phonopy, phonon dispersion from given force constants (24 atoms): 2 s on 4 vCPUs (AMD EPYC).", "Together these used 912 vCPU-hours."]}}